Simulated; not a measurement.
{"formula": "Zr5Pt", "space_group": "Cm", "property": "relaxed structure and formation energy", "method": {"name": "r²SCAN", "program": "dft", "known_error": "On alloys and other crystals with few anions or none in our tests, it missed measured formation enthalpies by 0.05 eV per atom and volumes by 1.5% on average. Its competing phases and elements may have used any of our builds. Put on one zero, their energies agreed within 0.13 meV per atom in nine of ten, but about one magnetic run in fifty ended in another state."}, "notes": ["DFT took every step of the relaxation. No distortion of lower symmetry was looked for, except any that an order of spins or orbitals brings, so the crystal may be unstable against one.", "The values with spin–orbit coupling rest on a further run, with no atom moved. All the others leave it out.", "The hull is built from a list of measured and predicted phases of these elements, in the same method. Most of those were relaxed by a learned potential and then loosely by DFT, which in a few left the potential's cell as it was.", "In our tests the cohesive energies of 22 transition metals missed by 0.4 eV per atom on average, and a compound carries its elements' errors in proportion.", "The states at the Fermi level are averaged over about 0.1 eV.", "A label such as Zr1 counts that element's sites, in the structure's order.", "The formation energy is relative to ω-Zr (lower in r²SCAN than its usual form) and fcc Pt."], "caution": "Some of these results are doubtful; see the notes after them.", "structure": {"cell": {"a": 10.96, "b": 3.279, "c": 7.746, "beta": 108.15}, "sites": [["Zr", "2a", 0, 0, 0], ["Zr", "2a", 0.0321, 0, 0.4148], ["Zr", "2a", 0.2984, 0, 0.138], ["Zr", "2a", 0.3701, 0, 0.6437], ["Zr", "2a", 0.6695, 0, 0.7759], ["Pt", "2a", 0.7231, 0, 0.3726]], "relaxed_in": "r²SCAN", "before_relaxation": {"source": "a calculated one from the Alexandria database", "space_group": "Cm", "cell": {"a": 10.959, "b": 3.278, "c": 7.741, "beta": 108.23}, "sites": [["Zr", "2a", 0, 0, 0], ["Zr", "2a", 0.025, 0, 0.416], ["Zr", "2a", 0.2985, 0, 0.1325], ["Zr", "2a", 0.3652, 0, 0.6432], ["Zr", "2a", 0.6659, 0, 0.7744], ["Pt", "2a", 0.7167, 0, 0.3673]]}}, "values": {"formation_energy_eV_per_atom": -0.338, "energy_above_hull_meV_per_atom": 82, "cohesive_energy_eV_per_atom": 6.03, "band_gap_eV": 0.0, "states_at_fermi_level_per_eV_per_atom": 1.19, "unenhanced_sommerfeld_coefficient_mJ_per_K2_per_mol_of_atoms": 2.8, "density_g_per_cm3": 8.18, "volume_Å3_per_atom": 22.04, "magnetic_order": "none", "formation_energy_with_spin_orbit_eV_per_atom": -0.335, "band_gap_with_spin_orbit_eV": 0.0, "states_at_fermi_level_with_spin_orbit_per_eV_per_atom": 1.18, "dimensions_of_bonding": 3, "is_polar": true, "nearest_neighbours_Å": {"Zr–Pt": 2.75, "Zr–Zr": 3.11}, "neighbours": {"Zr1": "11 Zr at 3.11 to 3.49 Å and 2 Pt at 3.55 Å", "Zr2": "3 Pt (2 at 2.76 and 1 at 3.30 Å, the nearest two 73° apart) and 10 Zr at 3.12 to 3.57 Å", "Zr3": "2 Pt at 2.76 Å (73° apart) and 9 Zr at 3.11 to 3.28 Å", "Zr4": "2 Pt at 2.75 Å (73° apart) and 10 Zr at 3.12 to 3.57 Å", "Zr5": "12 Zr at 3.12 to 3.49 Å and 1 Pt at 3.35 Å", "Pt": "10 Zr (6 at 2.75 to 2.76 and 4 at 3.30 to 3.55 Å) and 2 Pt at 3.28 Å [distorted anticuboctahedron]"}, "lowest_mixture_of_other_formulas": [{"formula": "Zr3Pt", "space_group": "I-42m", "share_of_atoms": 0.667, "formation_energy_eV_per_atom": -0.63, "structure_is_from": "our own calculations"}, {"formula": "Zr", "share_of_atoms": 0.333}], "energy_above_that_mixture_meV_per_atom": 82, "lower_form_from_a_second_start": {"space_group": "C2/m", "cell": {"a": 10.993, "b": 3.401, "c": 7.309, "beta": 110.13}, "sites": [["Zr", "2a", 0, 0, 0], ["Zr", "4i", 0.3309, 0, 0.1822], ["Zr", "4i", 0.3487, 0, 0.6499], ["Pt", "2c", 0, 0, 0.5]]}}, "notes_on_the_results": {"notes": ["Started from a learned potential's guess instead, DFT relaxes the crystal into another form, with space group C2/m and 21.38 Å³ per atom, which is 9 meV per atom lower.", "Neighbours in that form: Zr1 has 12 Zr at 3.05 to 3.42 Å. Zr2 has 2 Pt at 2.96 Å and 11 Zr at 3.13 to 3.42 Å. Zr3 has 2 Pt at 2.85 Å and 10 Zr at 3.02 to 3.40 Å. Pt has 8 Zr (4 at 2.85 and 4 at 2.96 Å). The shortest Pt–Pt distance is 3.40 Å.", "The other values and the later notes are of the crystal, and not of that form.", "Another structure of this formula, one from Alexandria in space group P4/mmm, lies 9 meV per atom below the crystal. That structure has a formation energy of −0.347 eV per atom and 21.6 Å³ per atom, and is listed with 6 atoms in its primitive cell. On its own mesh of k-points, that structure's gap is zero in r²SCAN.", "No lower state came from starting with parallel or opposed spins."]}, "run_times": {"relaxation_and_ground_state": ["The learned potential PET-MAD, first guess at the structure, which DFT may not use (6 atoms): 10 s on 4 vCPUs (AMD EPYC).", "r²SCAN single point, 36 runs (6 atoms): from 12 s (240 k-points, light settings) to 60 s (288 k-points, spin-polarised, light settings) on 4 vCPUs, summing to 20 min.", "r²SCAN single point, 7 runs (12 atoms, spin-polarised, light settings): from 15 s (120 k-points) to 45 s (144 k-points) on 16 vCPUs (Intel Xeon), summing to 3.0 min.", "r²SCAN relaxation, 3 runs (6 atoms, 288 k-points): from 12 s to 21 s (both of those: 5 steps) on 16 vCPUs (Intel Xeon), summing to 48 s.", "r²SCAN relaxation (6 atoms, 120 k-points, 4 steps): 16 s on 4 vCPUs (Intel Xeon).", "r²SCAN single point with band energies (6 atoms, 400 k-points, bands at 451 k-points): 28 s on 16 vCPUs (Intel Xeon).", "r²SCAN single point with density of states (6 atoms, 144 k-points, 1,152-point k-mesh for the density of states): 20 s on 16 vCPUs (Intel Xeon).", "r²SCAN+SOC single point with density of states (6 atoms, 144 k-points, 1,152-point k-mesh for the density of states): 79 s on 16 vCPUs (Intel Xeon).", "Together these used 2.9 vCPU-hours."]}}